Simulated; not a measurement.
{"formula": "TiCu6Zn", "space_group": "C2/m", "property": "electric field gradients and quadrupole couplings", "method": {"name": "r²SCAN", "program": "dft", "known_error": "In our tests on 74 crystals, 83 quadrupole couplings of various elements lay typically 10% from the measured ones, and within 25% four times in five, though small ones can be far off."}, "notes": ["The gradients are for atoms at rest. Vzz is the tensor's principal value of largest size. A coupling is the size of eQVzz/h, for the isotope's tabulated quadrupole moment Q (Stone, IAEA, INDC(NDS)-0833, 2021). A site's number counts its element's sites in the structure's order."], "caution": "Some of these results are doubtful; see the notes after them.", "values": {"sites": {"Ti": {"Vzz_1e21_V_per_m2": -2.7, "asymmetry": 0.47, "isotope": "49Ti", "quadrupole_coupling_size_MHz": 16.1, "highest_NQR_line_MHz": 3.37}, "Cu1": {"Vzz_1e21_V_per_m2": 1.5, "asymmetry": 0.49, "Vzz_axis": "towards a neighbouring Ti", "isotope": "63Cu", "quadrupole_coupling_size_MHz": 7.98, "highest_NQR_line_MHz": 4.15}, "Cu2": {"Vzz_1e21_V_per_m2": -1.6, "asymmetry": 0.26, "Vzz_axis": "along its bonds to Cu and Zn", "isotope": "63Cu", "quadrupole_coupling_size_MHz": 8.52, "highest_NQR_line_MHz": 4.31}, "Cu3": {"Vzz_1e21_V_per_m2": 1.53, "asymmetry": 0.65, "Vzz_axis": "along b", "isotope": "63Cu", "quadrupole_coupling_size_MHz": 8.15, "highest_NQR_line_MHz": 4.35}, "Zn": {"Vzz_1e21_V_per_m2": 1.8, "asymmetry": 0.74, "isotope": "67Zn", "quadrupole_coupling_size_MHz": 5.3, "highest_NQR_line_MHz": 1.47}}}, "structure": {"cell": {"a": 8.198, "b": 3.677, "c": 7.246, "beta": 116.11}, "sites": [["Ti", "2a", 0, 0, 0], ["Cu", "4i", 0.2492, 0, 0.3793], ["Cu", "4i", 0.2518, 0, 0.8724], ["Cu", "4i", 0.4957, 0, 0.2522], ["Zn", "2c", 0, 0, 0.5]], "relaxed_in": "r²SCAN", "starting_structure": "a calculated one from the Alexandria database"}, "ground_state": {"method": "r²SCAN", "program": "dft", "energy_above_hull_meV_per_atom": 18, "magnetic_order": "none"}, "notes_on_the_results": {"notes": ["By Löwdin's projections, Cu1's d orbitals hold 9.78 electrons, and dxy + dx²−y² − (dxz + dyz)/2 − dz² is +0.03, with z along the axis of Vzz; Cu2's d orbitals hold 9.72 electrons, and dxy + dx²−y² − (dxz + dyz)/2 − dz² is −0.02, with z along the axis of Vzz; Cu3's d orbitals hold 9.74 electrons, and dxy + dx²−y² − (dxz + dyz)/2 − dz² is +0.01, with z along the axis of Vzz. These counts move charge from anions to cations, so they compare only between sites with like neighbours, and to about 0.03 electron. A positive imbalance makes Vzz more positive, but uneven p orbitals, which aren't counted, often outweigh it.", "At Ti and Zn, a coarser mesh of k-points may change the gradient by up to a quarter, or by 0.04 × 10²¹ V/m² where it is small."]}, "run_times": {"this_property": ["r²SCAN single point with electric field gradients, 2 runs (8 atoms): 34 s (2,268 k-points) and 73 s (4,320 k-points) on 16 vCPUs (Intel Xeon).", "r²SCAN single point (8 atoms, 980 k-points): 23 s on 16 vCPUs (Intel Xeon).", "Together these used 35 vCPU-minutes."]}}